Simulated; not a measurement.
{"formula": "Ni3N", "space_group": "P6_322", "property": "Bader charges", "method": {"name": "r²SCAN, with Bader's analysis of the density", "program": "our DFT code", "known_error": "In our tests on over 100 crystals, our DFT code's and VASP's mean charges of an element differed by 0.01 e in the median, and by about 0.3 e at most, in perchlorates, where our DFT code's match a calculation with all the electrons."}, "notes": ["A Bader charge is not an oxidation state: in a salt it's usually smaller, and in an alloy it also counts how the atoms share the space.", "Our own script averages the atoms' charges, and gives any maximum of the density on a bond between two like atoms of a non-metal or metalloid to those atoms.", "Electrons between the atoms, as in an electride, count as an atom's unless the density has a maximum there."], "structure": {"cell": {"a": 4.573, "c": 4.238}, "sites": [["Ni", "6g", 0.329, 0, 0], ["N", "2c", "1/3", "2/3", 0.25]], "relaxed_in": "r²SCAN", "starting_structure": "a calculated one from the Materials Project"}, "values": {"mean_charges_e": {"Ni": 0.38, "N": -1.15}, "mean_basin_volumes_Å3": {"Ni": 10.3, "N": 7.6}}, "ground_state": {"method": "r²SCAN", "program": "our DFT code", "energy_above_hull_meV_per_atom": 31, "magnetic_order": "none"}, "run_times": {"this_property": ["Our DFT code, r²SCAN single point with Bader charges (8 atoms, 1,452 k-points): 23 s on 4 vCPUs (AMD EPYC)."]}}